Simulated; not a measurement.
{"material": "amorphous Si₆₉Mg₂₃B₈ oxynitride with 5% N", "nominal_atomic_percent": {"B": 2.98, "Mg": 8.56, "N": 3.14, "O": 59.66, "Si": 25.67}, "how_its_cells_were_made": "The learned potential PET-MAD-S 1.6 cooled 6 melts of about 99 atoms (starting temperature 3800 to 4300 K) at 110 to 120 K/ps, with its pressure corrected to DFT's, to 45% of their starting temperature, and then to 300 K in a few ps. VASP, in r²SCAN+rVV10 without spin, then relaxed each glass's atoms and volume at 0 K. Springs kept the hot anions from pairing. So fast a quench leaves more disorder than a real glass has, and the composition may really crystallise or unmix.", "cell": "Number 3 of 6. One cell's values scatter about the glass's.", "atoms_in_the_cell": {"B": 3, "Mg": 9, "N": 3, "O": 61, "Si": 26}, "structure": {"method": "A learned potential's quench, last relaxed in r²SCAN+rVV10 by our DFT code.", "cubic_cell_side_angstrom": 11.249, "positions_angstrom": {"B": [[3.24, 3.78, 8.57], [1.39, 8.97, 8.26], [1.67, 11.05, 0.06]], "Mg": [[0.65, 3.55, 7.73], [5.44, 5.37, 0.3], [4.25, 11.13, 3.01], [6.08, 1.82, 4.28], [3.94, 7.19, 5.37], [3.13, 6.32, 8.04], [5.31, 8.86, 1.17], [2.46, 2.08, 4.96], [0.51, 10.68, 2.69]], "N": [[1.43, 9.67, 0.38], [10.36, 8.09, 0.31], [6.39, 2.52, 8.71]], "O": [[4.0, 10.4, 1.11], [1.06, 3.23, 1.92], [2.68, 4.37, 3.94], [3.89, 5.99, 10.57], [7.82, 11.1, 6.81], [5.4, 1.81, 2.47], [10.15, 9.75, 2.45], [9.21, 10.64, 0.13], [8.7, 5.11, 7.85], [6.13, 7.01, 1.02], [7.9, 8.79, 1.25], [10.36, 2.72, 5.39], [5.61, 9.54, 2.97], [4.36, 4.23, 7.91], [8.84, 4.88, 5.24], [9.89, 11.23, 5.36], [1.11, 1.48, 8.1], [7.86, 4.11, 10.28], [4.17, 6.54, 3.61], [1.37, 0.68, 1.09], [2.32, 8.07, 8.11], [0.21, 5.1, 4.9], [0.89, 2.47, 10.38], [7.81, 1.28, 4.55], [2.53, 5.67, 1.62], [7.52, 1.53, 11.02], [1.78, 3.48, 6.12], [7.24, 7.49, 3.42], [2.74, 1.44, 3.19], [3.33, 2.45, 0.89], [7.42, 6.8, 6.41], [6.7, 8.87, 7.84], [9.98, 3.94, 3.04], [3.43, 7.98, 1.04], [2.3, 9.78, 2.97], [10.99, 5.36, 1.05], [5.17, 2.25, 6.28], [4.92, 0.26, 4.87], [5.67, 8.43, 5.36], [2.13, 4.55, 8.59], [10.05, 2.98, 0.56], [7.54, 10.79, 9.35], [9.58, 6.01, 10.17], [5.37, 11.08, 7.62], [5.71, 3.34, 0.13], [9.76, 1.22, 9.76], [2.46, 6.09, 6.02], [7.77, 9.8, 4.57], [8.65, 6.27, 1.44], [4.69, 4.38, 2.11], [3.11, 0.74, 6.66], [2.21, 0.21, 10.12], [4.83, 6.98, 7.19], [1.29, 10.1, 7.38], [0.94, 0.87, 5.6], [0.4, 8.98, 9.24], [1.45, 7.07, 10.83], [3.29, 2.51, 9.15], [10.3, 3.67, 9.17], [11.16, 1.18, 3.3], [6.58, 4.3, 6.5]], "Si": [[1.8, 4.86, 5.27], [8.27, 11.18, 5.25], [10.85, 3.87, 1.68], [4.8, 2.86, 1.45], [6.58, 8.86, 4.04], [2.81, 6.61, 0.32], [0.59, 8.45, 10.76], [1.56, 0.33, 6.98], [10.75, 1.21, 4.81], [6.83, 2.79, 10.24], [8.48, 0.38, 10.37], [1.97, 1.68, 9.51], [2.07, 1.98, 1.84], [4.71, 0.65, 6.41], [10.52, 2.51, 10.34], [10.15, 4.16, 4.62], [3.52, 5.32, 2.87], [6.16, 7.75, 6.8], [9.45, 9.36, 1.12], [7.49, 7.31, 1.83], [5.7, 3.32, 7.48], [2.75, 9.42, 1.48], [6.87, 10.48, 7.92], [9.03, 4.75, 9.36], [9.94, 6.45, 0.45], [7.87, 5.27, 6.47]]}}, "density": {"method": "The volume that VASP's r²SCAN+rVV10 gave after the learned potential's quench.", "known_error": "It was 4% from the measured density (root mean square) in 45 oxide glasses and dense films.", "g_per_cm3": 2.33}, "thermal_conductivity": {"method": "Calculated by the harmonic theory of Allen and Feldman, in r²SCAN+rVV10 without spin, by our plane-wave PAW DFT code. That relaxed the cell's atoms again at its volume, to 0.003 eV/Å, and found its force constants by perturbation theory, at 500 eV and Γ. They were interpolated to 4×4×4 wavevectors, with the long-ranged forces of the Born charges. A mode's diffusivity sums its couplings to the others by the heat flux, and we gave that sum's delta function a Gaussian's standard deviation of 1.5 meV, which is four spacings of the lower half of the modes. The modes have Bose–Einstein statistics, and the structure is frozen at every temperature. Anharmonicity, the long free paths of sound waves, any electrons' heat and a film's interfaces are left out.", "known_error": "It usually reads low, and it failed its check on films. For about 55 bulk oxide glasses at room temperature, it gave a median 0.8 of the measured value, and 0.65 to 1.1 for eight in ten. About a quarter of those were measured as diffusivities, which we multiplied by our own heat capacities. For 19 oxide and nitride films the median was 0.8 too, but that range was 0.5 to 1.6, and it predicted the changes between one laboratory's films no better than assuming none. In–Zn and In–Ga–Zn oxides read 0.45 to 0.75, and no oxide of Hf or Zr could be checked. Other temperatures are nearly unchecked, and the cold values can be much lower still, as Si₃N₄'s was at 100 K.", "at_300_k_w_per_m_k": 0.863, "along_x_y_and_z_at_300_k_w_per_m_k": [0.88, 0.917, 0.792], "by_temperature_w_per_m_k": {"100 K": 0.41, "150 K": 0.585, "200 K": 0.709, "250 K": 0.798, "300 K": 0.863, "400 K": 0.951, "500 K": 1.01, "600 K": 1.04}}, "dielectric_response": {"method": "Perturbation theory in r²SCAN+rVV10 by our DFT code, on a shifted 2×2×2 mesh, with the ions' part from the harmonic modes at Γ. One soft mode can dominate that part in a cell.", "known_error": "These weren't themselves checked against measurements. In 356 oxide cells both constants were a median 2% above those of a method in VASP, whose static constant erred by about 25% against measured oxides. That one was 1.6 to 1.8 times too high for five of nine films with much La or Zr, and only 0.4 to 0.6 of the four highest measured constants, those of Nb₂O₅, SrTa₂O₆, LaLuO₃ and a bismuth borate.", "electronic_dielectric_constant": 2.31, "static_dielectric_constant": 5.16, "mean_born_charges_e": {"B": 2.13, "Mg": 2.0, "N": -1.98, "O": -1.64, "Si": 3.14}}, "run_times": ["r²SCAN+rVV10 relaxation, perturbation theory with a field and Allen–Feldman sums in our DFT code (102 atoms): 436 s on 16 vCPUs (AMD EPYC)."]}